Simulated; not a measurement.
{"formula": "YSc2Pt3", "space_group": "P4/mmm", "property": "electric field gradients and quadrupole couplings", "method": {"name": "r²SCAN", "program": "dft", "known_error": "These runs use's own PAW data, which differ from the ground state's."}, "notes": ["The gradients are for atoms at rest. Vzz is the tensor's principal value of largest size. A coupling is the size of eQVzz/h, for the isotope's tabulated quadrupole moment Q (Stone, IAEA, INDC(NDS)-0833, 2021). A site's number counts its element's sites in the structure's order.", "Spin–orbit coupling is left out, which can move the gradients at and beside Pt. In our tests it moved some heavy elements' by next to nothing, and Bi's in Bi₂Se₃ by over half."], "caution": "Some of these results are doubtful; see the notes after them.", "structure": {"cell": {"a": 3.335, "c": 10.146}, "sites": [["Y", "1a", 0, 0, 0], ["Sc", "2g", 0, 0, 0.3403], ["Pt", "1d", 0.5, 0.5, 0.5], ["Pt", "2h", 0.5, 0.5, 0.1902]], "relaxed_in": "r²SCAN", "starting_structure": "a calculated one from the Alexandria database"}, "values": {"sites": {"Y": {"Vzz_1e21_V_per_m2": -4.58, "asymmetry": 0.0}, "Sc": {"Vzz_1e21_V_per_m2": 0.75, "asymmetry": 0.0, "isotope": "45Sc", "quadrupole_coupling_size_MHz": 3.99, "highest_NQR_line_MHz": 0.855}, "Pt1": {"Vzz_1e21_V_per_m2": -7.31, "asymmetry": 0.0, "Vzz_axis": "along c (towards a neighbouring Pt)"}, "Pt2": {"Vzz_1e21_V_per_m2": -5.87, "asymmetry": 0.0, "Vzz_axis": "along c (towards a neighbouring Pt)"}}}, "ground_state": {"method": "r²SCAN", "program": "dft", "energy_above_hull_meV_per_atom": 44, "magnetic_order": "none"}, "notes_on_the_results": {"notes": ["By Löwdin's projections in the DFT code, Pt1's d orbitals hold 9.05 electrons, and dxy + dx²−y² − (dxz + dyz)/2 − dz² is +0.02, with z along the axis of Vzz; Pt2's d orbitals hold 9.05 electrons, and dxy + dx²−y² − (dxz + dyz)/2 − dz² is 0.00, with z along the axis of Vzz. These counts move charge from anions to cations, so they compare only between sites with like neighbours, and to about 0.03 electron. A positive imbalance makes Vzz more positive, but uneven p orbitals, which aren't counted, often outweigh it.", "The gradient at Pt1 and Pt2 is what is left of large parts that cancel.", "At Y and Sc, a coarser mesh of k-points may change the gradient by up to a quarter, or by 0.04 × 10²¹ V/m² where it is small.", "We haven't compared a gradient at Pt1 and Pt2 with measurement, so the known error doesn't cover it."]}, "run_times": {"this_property": ["r²SCAN single point with electric field gradients (6 atoms, 3,468 k-points): 34 s on 4 vCPUs (Intel Xeon).", "r²SCAN single point with electric field gradients on a coarser k-mesh as a check (6 atoms, 1,600 k-points): 37 s on 4 vCPUs (Intel Xeon).", "r²SCAN single point (6 atoms, 768 k-points): 12 s on 4 vCPUs (AMD EPYC).", "Together these used 5.5 vCPU-minutes."]}}